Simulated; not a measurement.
{"material": "amorphous SiO₂/largely crystalline HfO₂ with an oxide layer of 75% Ta and 25% Dy", "family": "dipole layers between amorphous silica and largely crystalline hafnia", "design": {"dopant": "Dy", "codopant": "Ta", "share": 75}, "added_cations_1e14_per_cm2": {"Dy": 1.81, "Ta": 5.44}, "method": "Learned potentials made this structure. NEP89 quenched the two films, and PET-MAD relaxed them, and then, with every mass set to 25 u, melted the middle of the stack at 5000 K, held it at 3200 K for 4.5 ps, cooled it to 1400 K in 9 ps and then to 100 K, and relaxed it. r²SCAN in our DFT code at 500 eV (PAW, Γ point, dipole correction) then relaxed it for up to 12 steps, towards 0.12 eV/Å. Atoms tagged 0 stayed where the potentials put them, and those tagged 2 moved as one body. The undoped stacks' and crystalline oxides' values were calculated beforehand in our DFT code, with the same PAW files. A threshold shift is the vacuum step of a blank, which is the same stack with a layer of HfO₂, less this stack's. The learned potential is poor for open 4f shells, so it melted Y in place of Dy, and only the DFT relaxation tells the two apart. There Dy is trivalent, with its 4f electrons held in the core, so their levels are left out of the gap.", "check_against_measurements": "This method missed its check: for six elements, differences between mean shifts were 0.32 V off, where 0.25 was allowed and predicting no change gives 0.44. That supports a large change's direction, and not its size. The other quantities are unchecked. Measured with Dy alone, in other stacks: about −0.25 V from a 1 nm cap, of which an unknown share reached the interface (Van Elshocht et al., Journal of Vacuum Science and Technology B 27, 209, 2009).", "limits": "There is no silicon channel, gate metal or fixed charge, and the layer was put at the interface by hand. The potentials have no explicit long-range electrostatics. PET-MAD's energies favour large dipoles more than r²SCAN's do, so it probably exaggerates differences between layers. The slab's free faces can set its gap. The melt's height is fixed by an assumed volume for each oxide, which the added thickness mostly repeats.", "note": "This is one small glass. Its step scatters from glass to glass by 0.6 to 1.2 V, depending on the layer, so only the mean of many is a prediction. A state's shares are as our DFT code divides it among the atoms, and another division would give other shares.", "caution": "Some of these results are doubtful; see the notes after them.", "zero_of_the_shifts": "The blank only adds HfO₂ to HfO₂, which should shift nothing, yet its vacuum step lies 0.26 ± 0.05 V from that of the stack with no layer, for an unknown cause. So the zero of these shifts is unsure by about that much, and those from the blank were mostly more negative than the measured ones. This layer's mean shift is negative from the blank and positive from the stack with no layer, so the calculation doesn't show which way it moves a threshold.", "threshold_shift_of_all_cells_V": {"mean": -0.129, "standard_error": 0.079, "cells": 127, "mean_from_the_stack_with_no_layer": 0.136}, "r2SCAN": {"vacuum_step_hafnia_less_silica_eV": -1.349, "slab_gap_eV": 4.415, "highest_filled_state_shares": {"O": 0.96, "Si": 0.0, "Hf": 0.01, "Ta": 0.02, "Dy": 0.0}, "lowest_empty_state_shares": {"O": 0.34, "Si": 0.01, "Hf": 0.09, "Ta": 0.55, "Dy": 0.0}, "threshold_shift_V": -0.442, "largest_force_left_eV_per_angstrom": 0.072, "dopants": {"Dy": {"effective_coordination_number": 5.16, "oxygen_bond_angstrom": 2.237, "share_of_its_oxygens_on_Si": 0.0, "share_of_its_oxygens_on_Hf": 0.56}, "Ta": {"effective_coordination_number": 4.28, "oxygen_bond_angstrom": 1.882, "share_of_its_oxygens_on_Si": 0.27, "share_of_its_oxygens_on_Hf": 0.32}}, "Si_O_Si_bridges": 45, "oxygens_on_one_Si": 6, "O_O_bonds": 0}, "structure_from_the_learned_potentials": {"cell_angstrom": [10.5, 10.5, 30.0], "elements": "O O Si O Si O Si O O O O Si O Si O O Si O O O O O O Si O O O O Si O O O Si Si Si O O Si O O Si O Si O O Si Si O O Si O Si Si O Si Si O O O O O O O O O O O Si O O Si Si Hf O O Hf O Hf Hf O O O O O O Hf O Hf O O O O O Hf Hf O Hf Hf O O Hf Hf O O Hf Hf Hf O O Hf O Hf O O O O O O Hf Hf O O O Hf O Hf O O O O O O O O O O O O Hf O O O Hf Hf O Ta O O Dy O O O O O Ta O O Ta O O O O Ta O O Ta Ta O O Dy", "tags": "11100011000100101010111111001111011110100100110001010000101110011011010122222211221222221121222212211121121121211122221212121121112111112112112111111111111111111111111111", "positions_angstrom": [[5.78, 8.415, 10.186], [1.615, 6.279, 12.44], [0.569, 6.309, 11.171], [10.055, 2.446, 9.18], [4.059, 4.326, 6.23], [10.076, 6.903, 8.022], [2.369, 6.478, 13.869], [8.041, 1.281, 12.544], [9.13, 8.247, 6.143], [6.52, 6.773, 7.985], [8.006, 0.011, 6.075], [4.355, 8.775, 10.758], [5.602, 4.932, 6.164], [1.937, 6.441, 5.922], [1.144, 7.323, 10.004], [5.473, 0.71, 6.813], [4.492, 5.812, 11.094], [7.048, 4.171, 8.217], [7.006, 7.102, 12.479], [9.766, 10.467, 7.928], [9.002, 0.346, 10.348], [3.283, 5.023, 10.373], [3.497, 9.436, 9.548], [3.052, 0.504, 9.524], [7.013, 3.134, 10.863], [9.665, 6.828, 11.81], [3.003, 5.303, 5.384], [2.064, 6.485, 7.548], [9.038, 0.161, 11.938], [3.812, 2.78, 16.108], [2.001, 3.169, 9.326], [4.861, 5.403, 12.59], [3.913, 1.186, 6.657], [8.289, 7.679, 11.625], [6.27, 3.97, 9.664], [4.491, 9.763, 12.063], [2.663, 5.041, 14.572], [9.46, 9.825, 6.438], [4.865, 3.231, 9.357], [7.665, 1.368, 8.27], [1.809, 9.397, 6.18], [8.082, 7.673, 9.998], [6.841, 5.403, 7.162], [6.835, 9.361, 8.189], [8.527, 9.166, 12.25], [0.592, 3.31, 10.116], [6.793, 7.977, 9.044], [0.389, 10.054, 5.654], [3.007, 0.001, 5.947], [4.251, 0.894, 12.06], [3.948, 2.685, 5.938], [3.409, 3.935, 9.186], [1.074, 7.456, 8.383], [0.328, 6.162, 5.617], [9.141, 1.09, 8.944], [9.542, 6.713, 6.495], [2.743, 1.185, 12.663], [3.537, 4.511, 7.711], [0.728, 1.844, 16.557], [5.464, 1.778, 12.685], [0.265, 4.867, 10.447], [3.166, 1.264, 8.102], [1.465, 8.93, 7.742], [1.634, 0.534, 10.323], [3.861, 7.313, 11.174], [2.218, 7.992, 5.418], [0.086, 0.305, 12.474], [6.953, 2.482, 12.383], [8.254, 5.712, 6.382], [4.133, 1.23, 10.491], [6.946, 0.243, 7.319], [1.324, 1.135, 11.824], [9.783, 8.771, 24.178], [2.779, 2.274, 22.61], [8.028, 4.678, 24.605], [8.031, 0.863, 23.09], [9.777, 2.276, 22.607], [4.53, 0.863, 23.093], [4.452, 5.068, 19.202], [8.018, 1.144, 20.956], [2.779, 7.521, 22.593], [1.031, 9.915, 24.61], [3.073, 9.168, 19.468], [8.034, 9.92, 24.611], [9.781, 4.994, 22.79], [6.281, 8.772, 24.182], [6.279, 10.248, 22.801], [1.032, 6.109, 23.073], [4.223, 5.432, 17.125], [6.264, 6.036, 19.15], [4.527, 9.919, 24.616], [8.069, 8.828, 20.692], [9.786, 7.522, 22.59], [2.781, 3.527, 24.191], [6.28, 3.53, 24.186], [8.028, 2.234, 24.562], [2.741, 2.455, 20.406], [9.779, 3.528, 24.189], [9.782, 10.248, 22.795], [2.669, 6.276, 19.048], [4.56, 10.463, 19.066], [8.081, 5.201, 18.712], [4.532, 2.232, 24.566], [5.8, 3.542, 18.618], [6.437, 7.504, 20.527], [1.031, 0.862, 23.089], [9.678, 2.446, 20.432], [0.989, 6.29, 20.945], [1.031, 7.473, 24.549], [9.774, 7.64, 20.444], [1.031, 4.672, 24.607], [1.051, 4.986, 19.083], [0.951, 3.569, 20.54], [0.965, 8.817, 20.781], [6.281, 4.995, 22.785], [8.034, 7.479, 24.544], [6.276, 2.274, 22.606], [2.782, 4.992, 22.792], [2.623, 7.576, 20.543], [8.031, 6.112, 23.071], [2.838, 3.751, 18.777], [4.532, 4.676, 24.607], [8.111, 6.319, 20.898], [2.78, 8.77, 24.181], [2.62, 1.092, 18.823], [8.083, 10.207, 19.211], [1.026, 2.229, 24.563], [4.503, 6.608, 20.901], [3.776, 7.318, 13.96], [7.549, 9.612, 17.321], [6.283, 7.525, 22.592], [4.687, 0.405, 17.131], [1.069, 1.074, 20.935], [6.453, 1.122, 18.948], [9.773, 0.999, 19.032], [4.479, 3.697, 20.773], [4.534, 7.478, 24.544], [9.815, 9.019, 18.911], [6.252, 2.547, 20.431], [2.781, 10.246, 22.797], [8.235, 1.731, 16.576], [4.506, 1.11, 20.817], [4.531, 6.111, 23.072], [1.009, 10.204, 19.316], [0.748, 2.629, 11.583], [7.869, 8.196, 16.173], [8.583, 6.467, 14.858], [9.667, 3.782, 15.089], [6.075, 2.15, 16.985], [1.387, 7.277, 14.911], [7.942, 6.91, 17.457], [1.478, 9.508, 17.311], [1.762, 10.181, 14.767], [6.345, 8.131, 15.044], [8.0, 4.765, 14.952], [7.972, 3.663, 20.263], [5.895, 9.055, 19.442], [5.626, 6.774, 13.814], [6.086, 5.409, 14.939], [9.862, 6.165, 18.985], [7.337, 3.592, 13.498], [1.206, 4.744, 17.029], [2.934, 4.434, 16.34], [5.839, 5.465, 10.216], [9.782, 3.644, 18.515], [9.703, 2.816, 16.723], [0.858, 8.922, 15.648], [9.51, 9.013, 15.49], [7.798, 4.306, 16.816], [2.666, 0.914, 16.438]]}, "structure_after_r2SCAN": {"cell_angstrom": [10.5, 10.5, 30.0], "elements": "O O Si O Si O Si O O O O Si O Si O O Si O O O O O O Si O O O O Si O O O Si Si Si O O Si O O Si O Si O O Si Si O O Si O Si Si O Si Si O O O O O O O O O O O Si O O Si Si Hf O O Hf O Hf Hf O O O O O O Hf O Hf O O O O O Hf Hf O Hf Hf O O Hf Hf O O Hf Hf Hf O O Hf O Hf O O O O O O Hf Hf O O O Hf O Hf O O O O O O O O O O O O Hf O O O Hf Hf O Ta O O Dy O O O O O Ta O O Ta O O O O Ta O O Ta Ta O O Dy", "tags": "11100011000100101010111111001111011110100100110001010000101110011011010122222211221222221121222212211121121121211122221212121121112111112112112111111111111111111111111111", "positions_angstrom": [[5.766, 8.43, 10.169], [1.586, 6.127, 12.376], [0.529, 6.258, 11.135], [10.055, 2.446, 9.18], [4.059, 4.326, 6.23], [10.076, 6.903, 8.022], [2.275, 6.15, 13.844], [7.94, 1.167, 12.51], [9.13, 8.247, 6.143], [6.52, 6.773, 7.985], [8.006, 0.011, 6.075], [4.336, 8.739, 10.758], [5.602, 4.932, 6.164], [1.937, 6.441, 5.922], [1.13, 7.304, 10.005], [5.473, 0.71, 6.813], [4.472, 5.745, 11.046], [7.048, 4.171, 8.217], [6.958, 6.97, 12.462], [9.766, 10.467, 7.928], [8.973, 0.313, 10.325], [3.249, 5.012, 10.309], [3.46, 9.408, 9.561], [3.004, 0.475, 9.515], [6.971, 3.016, 10.787], [9.635, 6.761, 11.805], [3.003, 5.303, 5.384], [2.064, 6.485, 7.548], [8.975, 0.081, 11.909], [3.576, 2.291, 15.964], [1.992, 3.126, 9.315], [4.801, 5.21, 12.51], [3.913, 1.186, 6.657], [8.235, 7.583, 11.632], [6.244, 3.915, 9.629], [4.438, 9.719, 12.065], [2.544, 4.645, 14.41], [9.46, 9.825, 6.438], [4.841, 3.173, 9.319], [7.665, 1.368, 8.27], [1.809, 9.397, 6.18], [8.055, 7.618, 10.002], [6.841, 5.403, 7.162], [6.835, 9.361, 8.189], [8.474, 9.085, 12.224], [0.592, 3.288, 10.112], [6.793, 7.977, 9.044], [0.389, 10.054, 5.654], [3.007, 0.001, 5.947], [4.165, 0.839, 12.066], [3.948, 2.685, 5.938], [3.393, 3.892, 9.163], [1.074, 7.456, 8.383], [0.328, 6.162, 5.617], [9.141, 1.09, 8.944], [9.542, 6.713, 6.495], [2.657, 1.084, 12.688], [3.537, 4.511, 7.711], [0.456, 1.367, 16.411], [5.386, 1.72, 12.664], [0.228, 4.838, 10.38], [3.166, 1.264, 8.102], [1.465, 8.93, 7.742], [1.575, 0.504, 10.302], [3.904, 7.262, 11.206], [2.218, 7.992, 5.418], [0.009, 0.272, 12.452], [6.873, 2.372, 12.298], [8.254, 5.712, 6.382], [4.045, 1.216, 10.509], [6.946, 0.243, 7.319], [1.256, 1.086, 11.811], [9.501, 8.241, 24.04], [2.497, 1.743, 22.471], [7.746, 4.147, 24.467], [7.749, 0.333, 22.952], [9.495, 1.746, 22.468], [4.248, 0.333, 22.955], [4.175, 4.545, 19.063], [7.749, 0.628, 20.829], [2.497, 6.991, 22.455], [0.749, 9.385, 24.472], [2.795, 8.662, 19.377], [7.752, 9.39, 24.473], [9.499, 4.464, 22.652], [5.999, 8.242, 24.044], [5.997, 9.718, 22.663], [0.75, 5.579, 22.935], [3.963, 4.944, 16.994], [5.984, 5.486, 19.037], [4.245, 9.389, 24.478], [7.794, 8.286, 20.574], [9.504, 6.992, 22.452], [2.499, 2.997, 24.053], [5.998, 3.0, 24.048], [7.746, 1.704, 24.424], [2.471, 1.937, 20.273], [9.497, 2.998, 24.05], [9.5, 9.718, 22.656], [2.395, 5.766, 18.899], [4.285, 9.94, 18.943], [7.838, 4.733, 18.634], [4.25, 1.702, 24.428], [5.492, 2.996, 18.473], [6.154, 6.974, 20.385], [0.749, 0.332, 22.95], [9.414, 1.945, 20.299], [0.719, 5.76, 20.808], [0.748, 6.943, 24.411], [9.51, 7.127, 20.307], [0.749, 4.141, 24.468], [0.795, 4.463, 18.938], [0.684, 3.052, 20.411], [0.692, 8.288, 20.655], [5.999, 4.465, 22.647], [7.751, 6.949, 24.406], [5.994, 1.744, 22.468], [2.5, 4.462, 22.654], [2.35, 7.045, 20.408], [7.749, 5.582, 22.933], [2.568, 3.226, 18.653], [4.25, 4.146, 24.469], [7.848, 5.788, 20.741], [2.498, 8.24, 24.043], [2.357, 0.587, 18.685], [7.822, 9.722, 19.155], [0.744, 1.698, 24.425], [4.222, 6.082, 20.765], [3.656, 7.014, 13.997], [7.29, 9.288, 17.242], [6.001, 6.995, 22.454], [4.413, -0.123, 17.015], [0.8, 0.552, 20.804], [6.171, 0.608, 18.846], [9.505, 0.507, 18.906], [4.203, 3.191, 20.654], [4.252, 6.948, 24.406], [9.548, 8.527, 18.794], [5.962, 2.044, 20.297], [2.498, 9.716, 22.659], [7.974, 1.342, 16.383], [4.225, 0.594, 20.688], [4.249, 5.581, 22.933], [0.754, 9.687, 19.203], [0.745, 2.607, 11.581], [7.674, 7.842, 16.164], [8.457, 6.194, 14.883], [9.469, 3.428, 15.004], [5.819, 1.58, 16.871], [1.225, 6.806, 14.914], [7.643, 6.558, 17.471], [1.248, 9.048, 17.203], [1.56, 9.707, 14.64], [6.187, 7.908, 15.004], [7.855, 4.492, 14.923], [7.693, 3.142, 20.124], [5.613, 8.538, 19.34], [5.524, 6.545, 13.768], [5.948, 5.185, 14.898], [9.63, 5.676, 18.833], [7.25, 3.514, 13.361], [0.981, 4.232, 16.878], [2.706, 3.954, 16.166], [5.822, 5.407, 10.18], [9.534, 3.151, 18.406], [9.46, 2.381, 16.585], [0.637, 8.474, 15.543], [9.292, 8.672, 15.458], [7.59, 3.921, 16.736], [2.415, 0.441, 16.312]]}, "notes_on_the_results": {"known_limit": "Where our DFT code holds a lanthanide's 4f shell in the core, it uses pslibrary's PAW files with an added f projector. That projector was set by agreement with VASP, so a repeat in VASP isn't wholly independent. "}, "run_times": ["melt and quench of 2 cells with the learned potential PET-MAD, 64 runs (170 atoms): 2,599 to 6,915 s each on 4 vCPUs (AMD EPYC, Intel Xeon).", "r²SCAN relaxation in our DFT code, 128 runs (170 atoms): 125 to 1,267 s each on 16 vCPUs (AMD EPYC, Intel Xeon).", "HSE06 single point in our DFT code, 4 runs (170 atoms): 543 to 1,200 s each on 16 vCPUs (AMD EPYC, Intel Xeon)."]}